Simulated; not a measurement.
{"property": "XPS core-level shifts at a defect", "host": "bulk hexagonal BN", "formula": "BN", "space_group": "P6_3/mmc", "defect": "an interstitial H next to an interstitial H", "symbol": "H_i–H_i(0)", "charge": 0, "series": ["Core-level shifts of the host's atoms around an interstitial guest next to an interstitial H in bulk hexagonal BN"], "method": "Every value is calculated by DFT, and not measured, in the plane-wave PAW program VASP 6.6.1. The cell has 168 sites, on the measured lattice (Wyckoff, Crystal Structures, volume 1, 1963), with one mean-value k-point, a cutoff of 410 eV and the PAW files B_GW, H and N. The start is the lowest state of this charge in an earlier search of many sites, shapes and spins, in r²SCAN and HSE06. Its relaxation is in the meta-GGA r²SCAN, as a closed shell. That state's bonds, charges and core levels are used to choose at most three atoms, within 5.5 Å of the defect. On that structure, r²SCAN, the screened hybrid HSE06 and the GGA PBEsol give each one's binding energy as the difference of two total energies (ΔSCF), without and with a whole core hole. Its electron leaves the cell, the valence electrons relax, and the atoms and the other core electrons are held. The hole has no spin, and there is no spin–orbit coupling. Such an energy holds a constant of the PAW file, so only its shift is given, from a reference in the same supercell. Our own code aligns each cell with the perfect one by its far atoms' core levels, and takes out the potential of a charged defect's images, as Kumagai and Oba's point charges (Phys. Rev. B 89, 195205) in the crystal's calculated static permittivity. Bader charges are from critic2, with the smooth valence density summed in the whole density's basins, so they can differ from all-electron ones. The warm-ups start from neutral atoms' density, which in a charged cell draws a harmless warning from VASP's mixer (BRMIX).", "definitions": "A positive shift is to a higher binding energy. It's that between two peaks of one sample, with one Fermi level, in the limit of few defects. A defect that moves the Fermi level also moves all the peaks together, which isn't counted. A charged defect's own potential is counted, with no screening by free carriers or by a nearby defect of the other sign. The initial-state part is from the Kohn–Sham core level in the ground state, and the screening part is the rest, which is negative where the electrons screen the hole better than at the reference. The final state is the one that an SCF with a closed shell reached, and there are no satellites, widths or intensities. Few atoms lie beside a dilute defect, so a shift doesn't show that its peak could be seen. A small v is a vacancy.", "lab_check": "This method missed its lab check, whose mark was a mean miss of 25%. On 36 shifts of a host's atom with one or two known bonds changed, r²SCAN's mean miss was 0.63 eV, or 56% of the measured shifts' mean size (59% in HSE06 and 52% in PBEsol). Of the 34 that were measured at 0.3 eV or more, it gave 33 the right sign and 1 almost no shift, but it gave the smaller shift of Si–H in silicon the wrong sign. All are lines of O, C, Si, Ge or As, so no metal's line was checked, and none was measured at a lone defect in a bulk crystal. They are of the same bond at a surface, at an interface or in a film, where its strain, screening and charge differ. Our shift was too large in 13 of the 14 where our defect was charged (mostly O–H), and too small in 15 of the 22 where it was neutral. On 6 shifts between two forms of a guest, mostly in heavily doped or implanted samples, r²SCAN's mean miss was 2.55 eV (89%), with every sign right. Most of that miss is from two shifts in SiO₂ between forms of opposite charge, which it made about 2.5 times too large.", "known_error": "In our tests in r²SCAN, a cell about twice as large moved 35 shifts at 16 charged defects by a mean 0.02 eV (1.5% of their mean size) and at most 0.08, and 12 shifts at 6 neutral ones by a mean 0.04 eV (6%) and at most 0.15, at a deep defect in silicon. A cutoff of 600 eV with harder PAW files for the light elements moved 20 shifts by a mean 0.01 eV (0.7%). Like atoms' core levels in the perfect cells differ by up to 0.04 eV, and mostly by under 0.01, so a shift of under 0.1 eV means little. Searching 61 defects again, with three times the random moves, found a lower state at 7 of their 183 stable charges (4%).", "notes": ["A list of an atom's neighbours stops at twelve or fourteen, and may skip mere contacts, so more atoms can lie within its range of lengths.", "H has no core level.", "In our test on one pair of gas molecules, the frozen core of this PAW file for B made the B 1s shift 7% larger than all-electron ΔSCF's in PySCF."], "lines": [{"line": "N 1s", "atom": "N13", "which": "of the N at and around the defect, the one with the largest initial-state shift, which is on or near a site of its own, 2.4 Å from the nearest part of the defect", "neighbours_in_r²SCAN": "3 B at 1.45 Å", "Bader_charge_in_r²SCAN_e": -2.21, "against": "the line of N in the perfect crystal", "shift_eV": {"r²SCAN": -0.05, "HSE06": -0.04, "PBEsol": -0.04}, "agreement_between_methods": "The three methods agree that it's within 0.1 eV of zero. They span 0.01 eV.", "parts_in_r²SCAN_eV": {"initial_state": -0.03, "screening": -0.02}, "alignment_and_images_included_in_r²SCAN_eV": 0.02, "reference_sites_in_r²SCAN": [{"neighbours": "3 B at 1.45 Å", "Bader_charge_e": -2.22}]}, {"line": "B 1s", "atom": "B10", "which": "of the B at and around the defect, the one with the largest initial-state shift, which is on or near a site of its own, 2.3 Å from the nearest part of the defect", "neighbours_in_r²SCAN": "3 N at 1.45 Å", "Bader_charge_in_r²SCAN_e": 2.22, "against": "the line of B in the perfect crystal", "shift_eV": {"r²SCAN": 0.02, "HSE06": 0.03, "PBEsol": 0.03}, "agreement_between_methods": "The three methods agree that it's within 0.1 eV of zero. They span 0.01 eV.", "parts_in_r²SCAN_eV": {"initial_state": 0.05, "screening": -0.03}, "alignment_and_images_included_in_r²SCAN_eV": 0.02, "reference_sites_in_r²SCAN": [{"neighbours": "3 N at 1.45 Å", "Bader_charge_e": 2.22}]}], "structure_in_r²SCAN": {"shape": "One H lies between the sites, with 1 H at 0.73 Å, 5 N at 2.23 to 2.59 Å and 6 B at 2.24 to 2.67 Å. One H lies between the sites, with 1 H at 0.73 Å, 5 N at 2.23 to 2.59 Å and 6 B at 2.25 to 2.66 Å. Those two atoms are 0.73 Å apart.", "largest_force_eV_per_Å": 0.03, "triplet_above_the_closed_shell_at_this_structure_and_k_point_eV": 5.23, "nearest_and_most_shifted_atoms": {"columns": "atom, x, y and z (Å from the defect's middle), Bader charge (e), and initial-state shift (eV; B 1s and N 1s) from its own site in the perfect crystal, or for one of the defect's own atoms from its reference", "rows": ["H1 0.015 -0.366 -0.009 -0.02 –", "H2 -0.015 0.366 0.009 -0.02 –", "N3 0.004 -1.435 -1.969 -2.21 +0.01", "N4 0.000 1.439 1.967 -2.21 +0.01", "B5 0.000 -1.459 1.950 +2.21 +0.04", "B6 0.004 1.464 -1.949 +2.21 +0.04", "B7 -1.255 0.711 1.944 +2.22 +0.05", "B8 1.259 -0.706 -1.943 +2.22 +0.05", "B9 -1.251 -0.706 -1.944 +2.22 +0.05", "B10 1.255 0.712 1.942 +2.22 +0.05", "N11 -1.254 0.742 -1.978 -2.21 -0.03", "N12 1.257 -0.737 1.978 -2.21 -0.03", "N13 -1.258 -0.737 1.980 -2.21 -0.03", "N14 1.261 0.742 -1.978 -2.21 -0.03", "B15 0.004 -2.875 -1.828 +2.22 +0.02", "B16 0.000 2.880 1.826 +2.22 +0.02"]}, "primitive_cell_Å": ["2.5040 0.0000 0.0000", "-1.2520 2.1685 0.0000", "0.0000 0.0000 6.6610"], "supercell_matrix": [[-2, 3, -1], [-2, 3, 1], [5, 3, -1]], "nearest_image_Å": 12.8}, "run_times": ["r²SCAN relaxation in VASP, with core levels and a triplet's single point (170 atoms): 1,792 s on 16 vCPUs (AMD EPYC).", "r²SCAN relaxation of the perfect cell in VASP, with core levels (168 atoms): 107 s on 16 vCPUs (AMD EPYC).", "r²SCAN single points without a core hole and with each, in VASP, from a semilocal warm-up, 3 runs (168 to 170 atoms): 434 to 498 s each on 16 vCPUs (AMD EPYC, Intel Xeon).", "HSE06 single point without a core hole, in VASP, from a semilocal warm-up, 2 runs (168 to 170 atoms): 400 to 569 s each on 16 vCPUs (AMD EPYC, Intel Xeon).", "HSE06 single point with a core hole, in VASP, from a semilocal warm-up, 4 runs (168 to 170 atoms): 361 to 460 s each on 16 vCPUs (AMD EPYC, Intel Xeon).", "PBEsol single points without a core hole and with each, in VASP, from a semilocal warm-up, 3 runs (168 to 170 atoms): 134 to 166 s each on 16 vCPUs (AMD EPYC).", "PBEsol single point without a core hole, in VASP, from a semilocal warm-up (168 atoms): 57 s on 16 vCPUs (AMD EPYC).", "r²SCAN single point in VASP, and its Bader charges in critic2, 2 runs (168 to 170 atoms): 213 to 269 s each on 16 vCPUs (AMD EPYC)."]}